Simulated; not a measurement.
{"formula": "Cs3Bi2I3Cl6", "space_group": "P-3m1", "property": "Bader charges", "method": {"name": "r²SCAN+rVV10, with Bader's analysis of the density", "program": "our DFT code", "known_error": "In our tests on over 100 crystals, our DFT code's and VASP's mean charges of an element differed by 0.01 e in the median, and by about 0.3 e at most, in perchlorates, where our DFT code's match a calculation with all the electrons."}, "notes": ["A Bader charge is not an oxidation state: in a salt it's usually smaller, and in an alloy it also counts how the atoms share the space.", "Our own script averages the atoms' charges, and gives any maximum of the density on a bond between two like atoms of a non-metal or metalloid to those atoms.", "The values leave out spin–orbit coupling.", "The remaining notes are on the crystal's structure and ground state.", "Without spin–orbit coupling, the gap in r²SCAN+rVV10 of a compound of Pb, Bi or Po can be far wider than the real one, as it is in PbTe and Bi₂Te₃.", "With spin–orbit coupling a gap in r²SCAN+rVV10 is usually too narrow, so it needn't be nearer the real one than the gap without."], "values": {"mean_charges_e": {"Cs": 0.88, "Bi": 1.54, "I": -0.62, "Cl": -0.65}, "mean_basin_volumes_Å3": {"Cs": 42.6, "Bi": 21.3, "I": 48.7, "Cl": 38.1}}, "structure": {"cell": {"a": 8.09, "c": 9.84}, "sites": [["Cs", "1a", 0, 0, 0], ["Cs", "2d", "1/3", "2/3", 0.3472], ["Bi", "2d", "1/3", "2/3", 0.7839], ["I", "3e", 0.5, 0, 0], ["Cl", "6i", 0.1766, 0.8234, 0.6454]], "relaxed_in": "r²SCAN+rVV10", "starting_structure": "a calculated one, made by putting other elements into a structure from the Materials Project or the Crystallography Open Database and relaxing it with the learned potential PET-OMat"}, "ground_state": {"method": "r²SCAN+rVV10", "program": "our DFT code", "energy_above_hull_meV_per_atom": 63, "magnetic_order": "none"}, "notes_on_the_results": {"notes": ["The basins leave out 2% of the cell, where the density is under 0.001 electrons per bohr³.", "The remaining notes are on the crystal's structure and ground state.", "The crystal's relaxation began in space group P321 with 14 atoms in the primitive cell, and ended within 0.03 Å of the higher symmetry of space group P-3m1."]}, "run_times": {"this_property": ["Our DFT code, r²SCAN+rVV10 single point with Bader charges (14 atoms, 100 k-points): 59 s on 4 vCPUs (Intel Xeon)."]}}